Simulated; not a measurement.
{"material": "amorphous Sn₆₆Zn₃₄ oxide", "nominal_atomic_percent": {"O": 62.41, "Sn": 24.81, "Zn": 12.78}, "how_its_cells_were_made": "The learned potential PET-MAD-S 1.6 cooled 6 melts of about 101 atoms (starting temperature 3400 to 3700 K) at 74 to 82 K/ps, with its pressure corrected to DFT's, to 45% of their starting temperature, and then to 300 K in a few ps. VASP, in r²SCAN+rVV10 without spin, then relaxed each glass's atoms and volume at 0 K. Springs kept the hot anions from pairing. So fast a quench leaves more disorder than a real glass has, and the composition may really crystallise or unmix.", "cell": "Number 5 of 6. One cell's values scatter about the glass's.", "atoms_in_the_cell": {"O": 63, "Sn": 25, "Zn": 13}, "structure": {"method": "A learned potential's quench, last relaxed in r²SCAN+rVV10 by our DFT code.", "cubic_cell_side_angstrom": 10.901, "positions_angstrom": {"O": [[1.55, 7.19, 2.18], [1.38, 1.84, 10.41], [0.94, 3.77, 3.86], [4.62, 2.22, 0.47], [7.01, 6.97, 2.53], [0.66, 9.73, 0.35], [9.23, 8.75, 4.59], [7.54, 9.06, 8.45], [3.93, 2.66, 2.85], [8.52, 9.61, 2.08], [9.66, 3.11, 0.53], [10.66, 6.48, 5.05], [4.57, 0.27, 4.0], [9.95, 7.28, 8.29], [6.33, 2.09, 5.38], [9.36, 8.78, 10.43], [6.22, 3.41, 9.28], [5.29, 10.0, 1.17], [0.13, 0.59, 5.1], [7.07, 3.95, 1.4], [8.92, 3.04, 3.53], [8.41, 0.54, 4.7], [8.85, 5.97, 10.71], [6.37, 0.72, 8.62], [3.29, 3.97, 9.29], [1.16, 1.43, 7.46], [4.08, 4.18, 4.76], [0.98, 6.56, 10.43], [3.53, 0.66, 9.21], [3.09, 10.01, 6.53], [0.09, 4.17, 9.38], [4.0, 5.36, 2.03], [8.16, 5.45, 4.53], [2.53, 6.41, 7.72], [5.78, 10.02, 6.29], [9.98, 9.87, 7.21], [2.77, 0.12, 1.34], [7.78, 0.98, 0.27], [0.53, 9.33, 3.21], [6.21, 9.09, 3.86], [2.1, 3.94, 6.75], [7.77, 7.42, 6.3], [4.49, 7.48, 6.03], [10.14, 3.48, 5.79], [2.52, 1.57, 4.98], [7.69, 3.82, 6.74], [9.92, 0.84, 2.08], [8.35, 1.57, 7.27], [6.6, 6.4, 8.56], [3.06, 8.36, 0.38], [0.93, 8.52, 6.04], [4.61, 8.88, 8.58], [9.95, 5.49, 2.17], [1.75, 4.5, 1.08], [4.32, 6.34, 10.35], [6.53, 1.41, 2.62], [1.5, 9.5, 8.73], [4.45, 1.85, 7.04], [2.99, 8.75, 3.71], [2.45, 6.05, 4.5], [6.67, 8.05, 0.01], [5.1, 4.78, 7.11], [9.84, 0.46, 9.58]], "Sn": [[9.76, 7.96, 6.36], [1.23, 7.61, 4.21], [9.97, 4.79, 4.05], [4.46, 9.23, 4.93], [6.71, 8.78, 1.88], [8.04, 7.4, 9.58], [2.02, 0.02, 10.27], [5.08, 5.05, 9.08], [2.7, 4.4, 3.21], [1.02, 10.49, 6.65], [2.07, 9.22, 1.92], [10.57, 4.92, 0.31], [9.37, 10.58, 0.52], [4.65, 0.83, 1.97], [2.73, 6.33, 0.7], [4.67, 10.75, 7.8], [0.99, 2.57, 5.65], [8.45, 10.77, 8.21], [0.23, 8.24, 9.67], [3.48, 5.53, 6.16], [8.44, 2.43, 5.4], [6.38, 2.55, 7.48], [9.84, 10.47, 3.72], [8.24, 2.33, 1.77], [4.36, 2.17, 4.9]], "Zn": [[2.79, 3.05, 0.05], [4.85, 8.41, 10.43], [7.97, 5.66, 1.59], [3.01, 8.23, 7.62], [5.26, 3.84, 1.79], [6.13, 8.1, 7.29], [1.52, 4.94, 8.45], [6.19, 1.72, 10.36], [2.82, 2.43, 8.11], [10.48, 2.33, 9.77], [7.77, 7.39, 4.24], [6.64, 0.14, 4.24], [7.32, 5.57, 6.37]]}}, "density": {"method": "The volume that VASP's r²SCAN+rVV10 gave after the learned potential's quench.", "known_error": "It was 4% from the measured density (root mean square) in 45 oxide glasses and dense films.", "g_per_cm3": 6.19}, "thermal_conductivity": {"method": "Calculated by the harmonic theory of Allen and Feldman, in r²SCAN+rVV10 without spin, by our plane-wave PAW DFT code. That relaxed the cell's atoms again at its volume, to 0.003 eV/Å, and found its force constants by perturbation theory, at 500 eV and Γ. They were interpolated to 4×4×4 wavevectors, with the long-ranged forces of the Born charges. A mode's diffusivity sums its couplings to the others by the heat flux, and we gave that sum's delta function a Gaussian's standard deviation of 1 meV, which is four spacings of the lower half of the modes. The modes have Bose–Einstein statistics, and the structure is frozen at every temperature. Anharmonicity, the long free paths of sound waves, any electrons' heat and a film's interfaces are left out.", "known_error": "It usually reads low, and it failed its check on films. For about 55 bulk oxide glasses at room temperature, it gave a median 0.8 of the measured value, and 0.65 to 1.1 for eight in ten. About a quarter of those were measured as diffusivities, which we multiplied by our own heat capacities. For 19 oxide and nitride films the median was 0.8 too, but that range was 0.5 to 1.6, and it predicted the changes between one laboratory's films no better than assuming none. In–Zn and In–Ga–Zn oxides read 0.45 to 0.75, and no oxide of Hf or Zr could be checked. Other temperatures are nearly unchecked, and the cold values can be much lower still, as Si₃N₄'s was at 100 K.", "at_300_k_w_per_m_k": 0.797, "along_x_y_and_z_at_300_k_w_per_m_k": [0.75, 0.852, 0.791], "by_temperature_w_per_m_k": {"100 K": 0.433, "150 K": 0.578, "200 K": 0.679, "250 K": 0.749, "300 K": 0.797, "400 K": 0.857, "500 K": 0.89, "600 K": 0.909}}, "dielectric_response": {"method": "Perturbation theory in r²SCAN+rVV10 by our DFT code, on a shifted 2×2×2 mesh, with the ions' part from the harmonic modes at Γ. One soft mode can dominate that part in a cell.", "known_error": "These weren't themselves checked against measurements. In 356 oxide cells both constants were a median 2% above those of a method in VASP, whose static constant erred by about 25% against measured oxides. That one was 1.6 to 1.8 times too high for five of nine films with much La or Zr, and only 0.4 to 0.6 of the four highest measured constants, those of Nb₂O₅, SrTa₂O₆, LaLuO₃ and a bismuth borate.", "electronic_dielectric_constant": 4.19, "static_dielectric_constant": 13.4, "mean_born_charges_e": {"O": -2.06, "Sn": 4.05, "Zn": 2.2}}, "run_times": ["r²SCAN+rVV10 relaxation, perturbation theory with a field and Allen–Feldman sums in our DFT code (101 atoms): 664 s on 16 vCPUs (AMD EPYC)."]}